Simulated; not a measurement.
{"guest": "O", "face": "Rh(100)", "about": "O on the face and between the atoms under it. That bears on whether it gathers at the face of a growing film of Rh, or is buried in it.", "coverage": "1 O atom in the cell, or 1.7 on each nm²", "method": "Plane-wave PAW DFT in VASP 6.6.1, with its usual datasets at 450 eV. rev-vdW-DF2 made the structures, from the proposals of the learned potential PET-MAD. RPBE, BEEF-vdW and r²SCAN+rVV10 are single points on those, with all lengths scaled to each one's own lattice. The face is an ideal one, in a small cell with no other defect, and energies are electronic unless they say otherwise. The slab is Rh48, 9.4 Å thick with its lowest 16 atoms held, in a cell of 0.58 nm² by 23 Å. Its k-mesh is 3×3 for structures and 5×5 for energies, which are extrapolated from a Gaussian smearing of 0.2 eV, and have a dipole correction. The slab's runs have no spin, and each state was tested for a magnet from one start in rev-vdW-DF2. Against rev-vdW-DF2's, lengths are +1.2% in RPBE, +1.2% in BEEF-vdW, -0.3% in r²SCAN+rVV10. A depth is measured from the surface that a ball of radius 4 Å traces as it rolls over the film's nuclei. An atom is on the face where that is negative, shallow down to 2.15 Å, and deep from there to 4.3 Å.", "search": "PET-MAD relaxed 59 starts of the atom, on the face and under it, and found 9 minima that leave the other atoms on their sites. DFT relaxed the lowest few of each zone. A zone's state is the lowest that ended there. Any structure in which whole planes of the film had slid was set aside, even if lower, since these values are for the unfaulted film. PET-MAD then tried 27 bands between near minima, and 48 pushes of the atom. A top is the highest saddle that DFT converged on the lowest route that was found between two states, and was followed down on both sides. A route may begin at any site on the face whose depth is less than −0.8 Å, since moves along the face are taken to be easier. A lower state or route may exist, and a hop this near the face needn't have the bulk's barrier. Last, as a test, each buried state with a film atom over 0.6 Å off its clean site was shaken at random, by about 0.08 Å an atom, and relaxed again. One such shake can miss an unstable state.", "known_errors": ["Our check against measurements, mostly quoted ones, had only lone atoms in pure metals, with no halogen and only two on a lattice site. It added the interstitials' zero-point energies. For the deepest H's energy against the enthalpy of solution in the bulk, in 14 cases (H), rev-vdW-DF2 was off by a mean 0.11 eV (24% of their mean size), and by 21% in the changes between them, which met our mark. The first figure is 42% in RPBE, 52% in BEEF-vdW and 23% in r²SCAN+rVV10. For the face's state against the deepest, beside the enthalpy of segregation, in 15 cases (C, S, Si and H), rev-vdW-DF2 was off by a mean 0.29 eV (23% of their mean size), and by 56% in the changes between them, which missed our mark. The first figure is 25% in RPBE, 25% in BEEF-vdW and 30% in r²SCAN+rVV10. Those on a lattice site were off by 0.70 eV (50%) and 0.75 eV (79%), against measurements that we had marked beforehand as weak.", "For the barriers against measured ones, most of which are of diffusion in the bulk and were set beside the inner hop's, in 15 cases (C, H, N and O), rev-vdW-DF2 was off by a mean 0.24 eV (18% of their mean size), and by 34% in the changes between them, which missed our mark. The first figure is 17% in RPBE, 19% in BEEF-vdW and 19% in r²SCAN+rVV10.", "In random samples, the differences between a case's states and tops moved by a mean 0.01 eV (1% of their mean size) and at most 0.10 eV, in 174 cases, with two more k-points each way in rev-vdW-DF2. Lone atoms' formation energies then moved by a mean 0.01 eV (1% of their mean size) and at most 0.14 eV, in 171 cases. The Bader charges' grid wasn't tested.", "Our DFT code, a second code with its own datasets, differed on the energies between states and tops by a mean 0.02 eV (1% of their mean size) and at most 0.14 eV, in 122 cases, and in r²SCAN+rVV10 by a mean 0.02 eV (1% of their mean size) and at most 0.15 eV, in 122 cases. It didn't repeat the formation energies.", "On lattice sites, a larger slab moved those differences in rev-vdW-DF2 by a mean 0.11 eV (13% of their mean size) and at most 0.53 eV, in 18 cases, and the formation energies by a mean 0.09 eV (5% of their mean size) and at most 0.59 eV, in 20 cases.", "Between the atoms, a larger slab moved those differences in rev-vdW-DF2 by a mean 0.08 eV (4% of their mean size) and at most 0.37 eV, in 9 cases, and the formation energies by a mean 0.05 eV (4% of their mean size) and at most 0.20 eV, in 9 cases.", "With three times the starts, on the same potential, 1 of 119 states and 1 of 15 tops were new or over 0.05 eV lower."], "states": {"on the face": {"formation_energy_eV": {"from": "H2O less H2, in the gas", "rev-vdW-DF2": 0.19, "RPBE": 0.65, "BEEF-vdW": 0.45, "r²SCAN+rVV10": 0.14, "range": "0.51 eV, 143% of their mean size", "signs": "agree"}, "in_rev-vdW-DF2": {"depth_Å": -1.43, "height_over_the_clean_face's_outermost_atoms_Å": 1.03, "nearest_neighbours_Å": {"Rh": [2.14, 2.14, 2.14, 2.14]}, "bader_charge_e": -0.8, "largest_move_of_a_film_atom_Å": 0.05, "strain_energy_of_the_film_without_its_guests_on_the_structures_mesh_eV": 0.06, "wavenumbers_cm-1": "179 184 376", "it_and_its_neighbours_Å": "O 0.00 0.00 1.03; Rh 1.89 0.00 0.03; Rh 0.00 -1.89 0.03; Rh 0.00 1.89 0.03; Rh -1.89 0.00 0.03"}}, "shallow": {"formation_energy_eV": {"from": "H2O less H2, in the gas", "rev-vdW-DF2": 2.58, "RPBE": 2.99, "BEEF-vdW": 2.65, "r²SCAN+rVV10": 2.57, "range": "0.42 eV, 16% of their mean size", "signs": "agree"}, "energy_over_that_on_the_face_eV": {"rev-vdW-DF2": 2.39, "RPBE": 2.34, "BEEF-vdW": 2.2, "r²SCAN+rVV10": 2.44, "range": "0.24 eV, 10% of their mean size", "signs": "agree"}, "in_rev-vdW-DF2": {"depth_Å": 0.4, "height_over_the_clean_face's_outermost_atoms_Å": -0.41, "nearest_neighbours_Å": {"Rh": [1.96, 1.96, 2.01, 2.01]}, "bader_charge_e": -0.81, "largest_move_of_a_film_atom_Å": 0.61, "strain_energy_of_the_film_without_its_guests_on_the_structures_mesh_eV": 1.68, "wavenumbers_cm-1": "411 451 494", "it_and_its_neighbours_Å": "O 0.00 0.00 -0.41; Rh 1.25 -1.25 0.45; Rh -1.25 1.25 0.45; Rh -1.00 -1.00 -1.84; Rh 1.00 1.00 -1.84"}}, "deep": {"formation_energy_eV": {"from": "H2O less H2, in the gas", "rev-vdW-DF2": 3.47, "RPBE": 3.83, "BEEF-vdW": 3.52, "r²SCAN+rVV10": 3.46, "range": "0.37 eV, 10% of their mean size", "signs": "agree"}, "energy_over_that_on_the_face_eV": {"rev-vdW-DF2": 3.28, "RPBE": 3.17, "BEEF-vdW": 3.07, "r²SCAN+rVV10": 3.32, "range": "0.25 eV, 8% of their mean size", "signs": "agree"}, "in_rev-vdW-DF2": {"depth_Å": 2.49, "height_over_the_clean_face's_outermost_atoms_Å": -2.7, "nearest_neighbours_Å": {"Rh": [1.92, 1.92, 1.93, 1.93]}, "bader_charge_e": -0.81, "largest_move_of_a_film_atom_Å": 0.35, "strain_energy_of_the_film_without_its_guests_on_the_structures_mesh_eV": 1.77, "wavenumbers_cm-1": "563 580 591", "it_and_its_neighbours_Å": "O 0.00 0.00 -2.70; Rh 1.09 -1.09 -3.84; Rh -1.09 1.09 -3.84; Rh 1.09 1.09 -1.54; Rh -1.09 -1.09 -1.54"}}}, "barriers": {"rates": "By transition-state theory for one atom, at kT/h over the highest in free energy of the top and the two states, with no tunnelling or count of equivalent paths. Only that atom vibrates, harmonically and as in rev-vdW-DF2, with modes under 50 cm⁻¹ raised to that. At a top it has the two modes across its own motion.", "°C": [200, 300, 400], "from the face to the shallow state": "Unknown, which doesn't show that it's high. DFT found no saddle between the proposed route's minima.", "from the shallow state to the deep state": {"route": "PET-MAD's route has 3 saddles, of which DFT tried the highest 2. DFT tried the tops of 2 routes.", "inward": {"no_single_barrier_or_rate": "In rev-vdW-DF2 on the structures' mesh, the route passes a minimum 2.36 eV under this state, at a depth of -1.4 Å, from which it has to climb 4.62 eV. That minimum would hold the atom, and the top's height wouldn't give the time that this way takes.", "top_over_this_state_eV": {"rev-vdW-DF2": 2.3, "RPBE": 2.16, "BEEF-vdW": 2.14, "r²SCAN+rVV10": 2.36, "range": "0.22 eV, 10% of their mean size"}}, "outward": {"no_single_barrier_or_rate": "In rev-vdW-DF2 on the structures' mesh, the route passes a minimum 3.24 eV under this state, at a depth of -1.4 Å, from which it has to climb 2.36 eV. That minimum would hold the atom, and the top's height wouldn't give the time that this way takes.", "top_over_this_state_eV": {"rev-vdW-DF2": 1.41, "RPBE": 1.32, "BEEF-vdW": 1.26, "r²SCAN+rVV10": 1.48, "range": "0.22 eV, 16% of their mean size"}}, "top_in_rev-vdW-DF2": {"depth_Å": 1.66, "height_over_the_clean_face's_outermost_atoms_Å": -1.83, "nearest_neighbours_Å": {"Rh": [1.91, 2.05, 2.07, 2.08, 2.08]}, "bader_charge_e": -0.8, "largest_move_of_a_film_atom_Å": 0.83, "strain_energy_of_the_film_without_its_guests_on_the_structures_mesh_eV": 2.37, "wavenumbers_cm-1": "338 363", "it_and_its_neighbours_Å": "O 0.00 0.00 -1.83; Rh 1.83 0.00 -1.28; Rh -0.68 0.00 0.10; Rh -0.73 0.00 -3.78; Rh -0.71 1.95 -1.83; Rh -0.70 -1.95 -1.83"}, "minima_on_its_two_sides_in_rev-vdW-DF2": {"outer": {"is": "shallow", "depth_Å": 1.52, "eV_against_the_top_on_the_structures_mesh": -1.24}, "inner": {"is": "with one of the film's atoms moved by over 1.5 Å", "depth_Å": 1.43, "eV_against_the_top_on_the_structures_mesh": -0.22}}}}, "run_times": ["rev-vdW-DF2 single points on a crystal at several volumes in VASP (1 atoms): 361 s on 16 vCPUs (AMD EPYC).", "RPBE single points on a crystal at several volumes in VASP (1 atoms): 28 s on 16 vCPUs (Intel Xeon).", "BEEF-vdW single points on a crystal at several volumes in VASP (1 atoms): 242 s on 16 vCPUs (Intel Xeon).", "r²SCAN+rVV10 single points on a crystal at several volumes in VASP (1 atoms): 82 s on 16 vCPUs (AMD EPYC).", "a search with the learned potential PET-MAD, 5 runs (48 to 49 atoms): 15 to 1,901 s each on 16 vCPUs (AMD EPYC, Intel Xeon).", "rev-vdW-DF2 relaxation of a slab in VASP, with the learned potential PET-MAD choosing the steps, 11 runs (48 to 49 atoms): 647 to 4,903 s each on 16 vCPUs (AMD EPYC, Intel Xeon).", "rev-vdW-DF2 single point on a slab in VASP, with Bader's charges by critic2, 5 runs (48 to 49 atoms): 689 to 1,060 s each on 16 vCPUs (AMD EPYC, Intel Xeon).", "RPBE, BEEF-vdW and r²SCAN+rVV10 single points on a slab in VASP, 5 runs (48 to 49 atoms): 4,135 to 6,209 s each on 16 vCPUs (AMD EPYC, Intel Xeon).", "rev-vdW-DF2 test for spin in VASP (48 atoms): 4,755 s on 16 vCPUs (AMD EPYC).", "rev-vdW-DF2 test for spin, force constants of a guest, and single point without it in VASP, 4 runs (49 atoms): 2,385 to 7,845 s each on 16 vCPUs (AMD EPYC).", "rev-vdW-DF2 search for a saddle in VASP, with the learned potential PET-MAD choosing the steps, 5 runs (49 atoms): 1,440 to 3,865 s each on 16 vCPUs (AMD EPYC, Intel Xeon).", "rev-vdW-DF2 relaxations from a saddle's two sides in VASP, with the learned potential PET-MAD choosing the steps, 3 runs (49 atoms): 2,172 to 8,771 s each on 16 vCPUs (AMD EPYC, Intel Xeon).", "rev-vdW-DF2 band between two minima in VASP, with the learned potential PET-MAD choosing the steps, 2 runs (49 atoms): 2,089 to 17,710 s each on 32 vCPUs (AMD EPYC).", "rev-vdW-DF2 relaxation of a molecule, and its single points in four functionals, in VASP, 2 runs (2 to 3 atoms): 132 to 209 s each on 16 vCPUs (AMD EPYC)."]}